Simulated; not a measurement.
{"formula": "TiP2S6", "space_group": "Fdd2", "property": "Seebeck coefficient against doping and temperature", "of": {"carriers": "holes"}, "method": {"name": "Boltzmann equation at a constant relaxation time, on r²SCAN's bands with spin–orbit coupling", "program": "The DFT code and BoltzTraP2 26.3.1", "known_error": "In our only tests with gaps over 1 eV in r²SCAN, on three oxides and TiCoSb, whose gaps reach 2.2 eV, it fell short of all 14 measured coefficients, typically by a third. Our checks add no k-points between the lines that a note describes, so a value can occasionally be off by several times what they show, above all where many bands cross near an edge, as in a supercell."}, "notes": ["Each mass is that of one parabolic band with as many holes and the same conductivity or Seebeck coefficient.", "The values without an axis are for grains of all orientations side by side.", "While one sign of carrier conducts, the coefficient depends on how the relaxation time changes with energy, and not on its length. The second set of values has scattering in proportion to the density of states, which in doped crystals missed measurements by more, nearly always falling short, and sometimes had the wrong sign.", "The highest power factor is sought among the dopings of 10¹⁷ to 10²¹ per cm³ that give the coefficient the carriers' own sign, and leave the Fermi level within 0.5 eV of the gap.", "Doping only moves the Fermi level in the static crystal's bands, which is crude at 10²¹ per cm³. Phonon drag and polarons are left out, and whether the crystal can be so doped or so heated isn't calculated.", "The remaining notes are on the crystal's structure and ground state.", "The gap in r²SCAN is typically 20 to 30% too narrow, by our tests."], "caution": "The crystal's structure or ground state is in some doubt; see the notes after the results.", "values": {"net_doping_per_cm3": [1e+18, 1e+19, 1e+20, 1e+21], "seebeck_coefficient_microvolt_per_K": {"300 K": [671, 473, 276, 88], "600 K": [727, 529, 330, 132], "900 K": [754, 556, 358, 158]}, "seebeck_coefficient_with_scattering_by_density_of_states_microvolt_per_K": {"300 K": [638, 441, 248, 79], "600 K": [717, 519, 321, 132], "900 K": [749, 551, 353, 154]}, "seebeck_coefficient_by_axis_microvolt_per_K": {"a": {"300 K": [673, 475, 277, 82], "600 K": [720, 521, 322, 119], "900 K": [745, 548, 349, 148]}, "b": {"300 K": [665, 467, 270, 86], "600 K": [728, 530, 332, 138], "900 K": [760, 562, 364, 166]}, "c": {"300 K": [675, 476, 280, 95], "600 K": [732, 534, 336, 136], "900 K": [756, 559, 360, 159]}}, "conductivity_over_relaxation_time_1e18_per_ohm_m_s": {"300 K": [0.014, 0.14, 1.4, 11], "600 K": [0.011, 0.11, 1.1, 9.4], "900 K": [0.0089, 0.089, 0.88, 7.8]}, "conductivity_over_relaxation_time_by_axis_1e18_per_ohm_m_s": {"a": {"300 K": [0.014, 0.14, 1.4, 11], "600 K": [0.011, 0.11, 1.0, 8.8], "900 K": [0.0083, 0.082, 0.81, 7.0]}, "b": {"300 K": [0.012, 0.12, 1.2, 9.2], "600 K": [0.0091, 0.091, 0.89, 7.8], "900 K": [0.0075, 0.075, 0.74, 6.7]}, "c": {"300 K": [0.016, 0.16, 1.6, 14], "600 K": [0.013, 0.13, 1.3, 12], "900 K": [0.011, 0.11, 1.1, 9.6]}}, "undoped_seebeck_coefficient_microvolt_per_K": {"900 K": 557}, "undoped_seebeck_coefficient_with_scattering_by_density_of_states_microvolt_per_K": {"900 K": 762}, "undoped_seebeck_coefficient_by_axis_microvolt_per_K": {"a": {"900 K": 773}, "b": {"900 K": 624}, "c": {"900 K": 388}}, "undoped_conductivity_over_relaxation_time_1e18_per_ohm_m_s": {"900 K": 0.00049}, "undoped_conductivity_over_relaxation_time_by_axis_1e18_per_ohm_m_s": {"a": {"900 K": 0.0004}, "b": {"900 K": 0.0004}, "c": {"900 K": 0.00067}}, "undoped_carriers_of_each_sign_per_cm3": {"900 K": 4.3e+16}, "fermi_level_below_the_valence_band_top_eV": {"300 K": [-0.14, -0.08, -0.02, 0.07], "600 K": [-0.34, -0.22, -0.1, 0.05], "900 K": [-0.55, -0.37, -0.19, 0.02]}, "conductivity_mass_in_electron_masses": {"300 K": [2.0, 2.0, 2.1, 2.5], "600 K": [2.6, 2.6, 2.6, 3.0], "900 K": [3.2, 3.2, 3.2, 3.6]}, "seebeck_mass_in_electron_masses": {"300 K": [4.0, 4.0, 3.9, 3.1], "600 K": [3.1, 3.0, 3.0, 2.5], "900 K": [2.5, 2.5, 2.5, 2.2]}, "highest_power_factor_over_relaxation_time_1e10_W_per_m_K2_s": {"300 K": 13, "600 K": 19, "900 K": 20}, "doping_at_that_power_factor_per_cm3": {"300 K": 3e+20, "600 K": 5e+20, "900 K": 7e+20}, "seebeck_coefficient_at_that_power_factor_microvolt_per_K": {"300 K": 177, "600 K": 188, "900 K": 191}, "gap_of_these_bands_eV": 1.64}, "structure": {"cell": {"a": 7.944, "b": 11.28, "c": 21.172}, "sites": [["Ti", "8a", 0, 0, 0], ["P", "16b", 0.1086, 0.0626, 0.1634], ["S", "16b", 0.0188, 0.2292, 0.1738], ["S", "16b", 0.0308, 0.2723, 0.3293], ["S", "16b", 0.016, 0.2157, 0.9864]], "relaxed_in": "r²SCAN", "starting_structure": "a measured one from the Crystallography Open Database"}, "ground_state": {"method": "r²SCAN", "program": "dft", "energy_above_hull_meV_per_atom": 0, "magnetic_order": "none"}, "notes_on_the_results": {"notes": ["The bands have a gap of 1.64 eV, against a gap of 1.64 eV without spin–orbit coupling.", "Within 0.3 eV of their top, the valence bands have maxima at a point near k = (0.47, 0.33, 0) (4 valleys), at the zone-boundary point k = (0, 1, 0) (one valley, 0.13 eV lower) and at a point near k = (0.17, 1, 1) (2 valleys, 0.29 eV lower). Here k is in the reciprocal axes of the conventional cell. Valleys with a barrier of under 15 meV between them count as one. Where two bands cross, the interpolation can make the crossing look like a valley.", "The sums count the calculated bands' states within 1.2 eV of the band edges, with BoltzTraP2's limit on the Fermi function's argument (fd._FD_XMAX) set to 60. For the second set, our script finds the mean squared velocity at each energy in bins of 0.005 meV, on up to eight randomly shifted k-meshes.", "BoltzTraP2 interpolated the bands from 482 k-points that symmetry leaves distinct, and misses further points near the edges by about 1 meV. The crystal's lattice planes lie up to 10.6 Å apart, so each k-point near a band edge was put on a line of 16 across the zone, at right angles to those planes. As a check, the sums were repeated with lines of half as many, and with a Fourier series that is smoother from one line to the next, each time with other random shifts. That changes the given tables of Seebeck coefficients and conductivities by 1% or less, with a coefficient's size taken as at least 86 μV/K and at most 500.", "The undoped values hang on the gap, and the coefficient above all on the assumption that electrons and holes have the same relaxation time. At 900 K they hold only for a perfect crystal, since a real one's defects can outnumber so few carriers. At 300 and 600 K so few carriers cross the gap that they aren't given.", "The remaining notes are on the crystal's structure and ground state.", "Its volume ends 9% larger and its cell's a ends 7% longer than in the measured structure from which it began, which is beyond the usual error."]}, "run_times": {"this_property": ["r²SCAN+SOC single point with band energies, 4 runs (18 atoms, 24 k-points): from 41 s (bands at 26 k-points) to 6.1 min (bands at 186 k-points) on 16 vCPUs, summing to 15 min.", "BoltzTraP2, band interpolation and Boltzmann transport, 3 runs (18 atoms, 32 bands): from 25 s (268 irreducible k-points) to 30 s (482 irreducible k-points) on 4 vCPUs (AMD EPYC), summing to 83 s.", "BoltzTraP2, band interpolation and search for valleys (18 atoms, 32 bands, 115 irreducible k-points): 3 s on 4 vCPUs (AMD EPYC).", "Together these used 4.0 vCPU-hours."]}}